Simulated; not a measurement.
{"formula": "Cd4TeSe2S", "space_group": "I-42m", "property": "lattice thermal conductivity", "of": {"temperature_K": 300}, "method": {"name": "the phonons' Boltzmann equation with three-phonon, four-phonon and isotope scattering, and wave-like tunnelling between branches, on forces from r²SCAN+rVV10", "program": "The DFT code, phono3py 4.13 and FourPhonon 1.3, with our own scripts for the force constants", "known_error": "In our test of r²SCAN near 300 K on 44 crystals that are bonded in three dimensions, it lay typically 13% above single crystals' measured values and 50% above polycrystals', and one in ten was off by a factor of 2."}, "notes": ["Te and Se are ordered here on sites with like surroundings, over which a real sample may mix them at random. The conductivity is the ordered model's. Scattering by disorder is left out, so the disordered alloy's may be several times lower, above all where it mixes unlike masses.", "The conductivity is a mean over directions, for the perfect lattice as it is at 0 K, whether or not that survives to this temperature.", "The force constants were fitted to the forces in 140 randomly displaced supercells, with Born charges found by perturbation theory with r²SCAN.", "The strongest bonds set the cubic forces' share, which says little of a loosely held atom.", "The carriers' medians are weighted by the heat that each mode carries, and that of the free path needn't be the product of the other two. These medians follow whichever modes still carry the heat, so more scattering can raise them.", "Branches are counted from the lowest at each wavevector.", "The phonons' mesh has 1,210 wavevectors, and a listed mode's share of the heat is that of all its equivalent wavevectors together. The modes nearest Γ also stand for the longer waves that the mesh misses, so their shares, and those of the lowest frequencies, depend on the mesh. The four-phonon rates are sampled at random, so the lifetime and share of a mode that is scattered mostly that way can be far off.", "Tunnelling between branches is in the conductivity, and is left out of the shares of the heat and of the medians.", "The grains' walls are taken to scatter every phonon. The values by axis within one grain have the bulk crystal's tunnelling.", "Wavevectors q are in the reciprocal axes of the conventional cell.", "The values leave out spin–orbit coupling.", "The remaining notes are on the crystal's structure and ground state.", "Without spin–orbit coupling, a narrow gap in r²SCAN+rVV10 of a compound of Sb, Te, Hg or Tl can be too wide as well as too narrow.", "With spin–orbit coupling a gap in r²SCAN+rVV10 is usually too narrow, so it needn't be nearer the real one than the gap without."], "values": {"conductivity_W_per_m_K": 4.1, "conductivity_by_axis_W_per_m_K": {"a": 4.1, "b": 4.1, "c": 4.0}, "isotopically_pure_conductivity_W_per_m_K": 4.1, "conductivity_in_100_nm_grains_W_per_m_K": 1.9, "conductivity_by_axis_within_one_100_nm_grain_W_per_m_K": {"a": 1.9, "b": 1.9, "c": 1.8}, "frequency_below_which_heat_is_carried_in_100_nm_grains_cm-1": {"50%": 32, "90%": 91}, "percent_of_heat_by_the_lowest_three_branches_in_100_nm_grains": 61, "lattice_thermal_diffusivity_mm2_per_s": 3.0, "isochoric_heat_capacity_MJ_per_m3_K": 1.37, "heat_carriers": {"median_free_path_nm": 160, "median_speed_km_per_s": 1.8, "median_lifetime_ps": 81, "percent_of_heat_capacity_that_carries_half_the_heat": 0.5}, "frequency_below_which_heat_is_carried_cm-1": {"50%": 23, "90%": 59}, "percent_of_heat_by_frequency_cm-1": {"0 to 10": 9, "10 to 20": 34, "20 to 30": 27, "30 to 40": 11, "40 to 50": 5, "50 to 60": 3, "60 to 70": 2, "70 to 80": 2, "80 to 90": 2, "over 90": 5}, "percent_of_heat_by_branch": {"1": 28, "2": 31, "3": 22, "4": 1, "5": 2, "6": 3, "7 to 24": 13}, "modes_that_carry_the_most_heat": [{"branch": 3, "at": "q = (1/11, 0, 0)", "equivalent_wavevectors": 4, "frequency_cm-1": 17, "speed_km_per_s": 3.4, "lifetime_ps": 210, "percent_of_heat": 6.3}, {"branch": 2, "at": "q = (1/11, 0, 0)", "equivalent_wavevectors": 4, "frequency_cm-1": 9, "speed_km_per_s": 1.8, "lifetime_ps": 570, "percent_of_heat": 5.0}, {"branch": 3, "at": "q = (1/11, 1/11, 0)", "equivalent_wavevectors": 4, "frequency_cm-1": 25, "speed_km_per_s": 3.5, "lifetime_ps": 150, "percent_of_heat": 4.1}, {"branch": 3, "at": "q = (1/11, 0, 1/5)", "equivalent_wavevectors": 8, "frequency_cm-1": 27, "speed_km_per_s": 3.5, "lifetime_ps": 68, "percent_of_heat": 4.0}, {"branch": 3, "at": "q = (0, 0, 1/5)", "equivalent_wavevectors": 2, "frequency_cm-1": 18, "speed_km_per_s": 3.4, "lifetime_ps": 210, "percent_of_heat": 3.5}, {"branch": 2, "at": "q = (1/11, 0, 1/5)", "equivalent_wavevectors": 8, "frequency_cm-1": 16, "speed_km_per_s": 2.0, "lifetime_ps": 180, "percent_of_heat": 3.4}, {"branch": 1, "at": "q = (1/11, 0, 0)", "equivalent_wavevectors": 4, "frequency_cm-1": 8, "speed_km_per_s": 1.7, "lifetime_ps": 380, "percent_of_heat": 2.8}, {"branch": 2, "at": "q = (0, 0, 1/5)", "equivalent_wavevectors": 2, "frequency_cm-1": 10, "speed_km_per_s": 1.8, "lifetime_ps": 480, "percent_of_heat": 2.4}], "heat_capacity_weighted_anharmonic_linewidth_percent_of_frequency": 2.6, "cubic_forces_at_classical_thermal_displacements_percent_of_harmonic": 24, "four_phonon_percent_of_heat_carrying_phonons_scattering": 29, "tunnelling_percent_of_conductivity": 3}, "structure": {"cell": {"a": 6.148, "c": 12.239}, "sites": [["Cd", "8i", 0.2318, 0.2318, 0.6266], ["Te", "2a", 0, 0, 0], ["Se", "4d", 0, 0.5, 0.25], ["S", "2b", 0, 0, 0.5]], "relaxed_in": "r²SCAN+rVV10", "starting_structure": "a calculated one from the Alexandria database"}, "ground_state": {"method": "r²SCAN+rVV10", "program": "dft", "energy_above_hull_meV_per_atom": 11, "magnetic_order": "none"}, "notes_on_the_results": {"notes": ["The conductivity would be 53% higher without four-phonon scattering, and 1% lower in the relaxation-time approximation.", "Our own correction for the longest sound waves, which phono3py's mesh samples poorly, gives 16% of the conductivity.", "Tunnelling isn't calculated again for the mean values without four-phonon scattering, with one isotope of each element and in grains, but is held at 0.11 W/(m K).", "By the fitted force constants, the lowest optical mode at Γ is 39 cm⁻¹, moving the atoms mostly perpendicular to c, with 70% of its kinetic energy on Cd, 17% on Te and 13% on Se; and the lowest mode of the waves that double the cell, at q = (1/2, 1/2, 0), is 30 cm⁻¹, with 60% of its kinetic energy on Cd, 22% on Te and 17% on Se. Under 40 cm⁻¹ the fit can be off by tens of cm⁻¹, and can hide a weak instability.", "A separate calculation of its harmonic spectrum, by frozen waves, found no imaginary mode at its own wavevectors."]}, "run_times": {"this_property": ["Drawing of randomly displaced supercells: 1 s on 4 vCPUs (AMD EPYC).", "r²SCAN+rVV10 single point, 128 runs: from 10 s (24 atoms, 12 k-points) to 37 s (40 atoms, 12 k-points) on 16 vCPUs (AMD EPYC), summing to 36 min.", "r²SCAN+rVV10 single point, 16 runs (24 atoms, 9 k-points): 24 to 31 s each on 4 vCPUs (AMD EPYC), summing to 7.5 min.", "r²SCAN DFPT permittivity and Born charges with their ground state (8 atoms, 5×5×5 k-mesh, 7×7×7 k-mesh for the density and further k-points of its own for the field's response): 80 s on 16 vCPUs (AMD EPYC).", "phono3py and FourPhonon, phonon Boltzmann transport with three-phonon scattering and randomly sampled four-phonon processes, after a fit of force constants to given forces (8 atoms, 1,210 three-phonon q-points): 2.2 min on 16 vCPUs (Intel Xeon).", "Together these used 11 vCPU-hours."]}}